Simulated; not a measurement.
{"formula": "Au4Al2Sn", "space_group": "R-3m", "property": "plasma frequency and Fermi velocity", "method": {"name": "r²SCAN", "program": "The DFT code and BoltzTraP2 26.3.1", "known_error": "In our tests on 28 metals, its plasma frequencies missed the measured ones by 13% in the median and were mostly too high, most of all in the magnets Fe and FeSn, at 1.7 and 2.6 times the measured."}, "notes": ["BoltzTraP2 interpolated the bands from 228 irreducible k-points. The sums over the Fermi surface are at 300 K, without spin–orbit coupling. The plasma frequency is Drude's, unscreened. All electrons are taken to have one mean free path λ, which isn't calculated. Correlations that make electrons heavier are left out."], "values": {"plasma_frequency_eV": 5.88, "rms_fermi_velocity_1e5_m_per_s": 10.0, "resistivity_times_mean_free_path_1e-16_ohm_m2": 14.7, "lowest_plasma_frequency_eV": 4.25, "highest_plasma_frequency_eV": 6.55, "resistivity_times_mean_free_path_along_best_axis_1e-16_ohm_m2": 12.0, "resistivity_times_mean_free_path_along_worst_axis_1e-16_ohm_m2": 26.4}, "structure": {"cell": {"a": 4.356, "c": 49.121}, "sites": [["Au", "3a", 0, 0, 0], ["Au", "3b", 0, 0, 0.5], ["Au", "6c", 0, 0, 0.1289], ["Au", "6c", 0, 0, 0.2359], ["Au", "6c", 0, 0, 0.2957], ["Al", "6c", 0, 0, 0.1842], ["Al", "6c", 0, 0, 0.3505], ["Sn", "6c", 0, 0, 0.4081]], "relaxed_in": "r²SCAN", "starting_structure": "a calculated one from the Alexandria database"}, "ground_state": {"method": "r²SCAN", "program": "dft", "energy_above_hull_meV_per_atom": 63, "magnetic_order": "none"}, "notes_on_the_results": {"notes": ["The plasma frequency is 6.55 eV in the ab plane and 4.25 along c, with a root mean square of 5.88. On their own k-mesh, these sums have 0.25 states per eV and atom at the Fermi level.", "The resistivity times λ is 12.0 × 10⁻¹⁶ Ω m² in the ab plane and 26.4 along c, with a harmonic mean of 14.7."]}, "run_times": {"this_property": ["r²SCAN single point with band energies, 5 runs (14 atoms, 196 k-points): from 7 s (bands at 33 k-points) to 68 s (bands at 320 k-points) on 16 vCPUs, summing to 1.9 min.", "BoltzTraP2, band interpolation and Boltzmann transport, 3 runs (14 atoms, 11 bands): from 11 s (33 irreducible k-points) to 18 s (228 irreducible k-points) on 4 vCPUs (AMD EPYC), summing to 46 s.", "Together these used 34 vCPU-minutes."]}}